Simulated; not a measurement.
{"formula": "Sr2FeAlO6", "space_group": "Fm-3m", "property": "magnetic ordering temperature, exchange couplings and magnons", "method": {"name": "r²SCAN linear response, with a classical Monte Carlo", "program": "The DFT code and UppASD 6.0.2", "known_error": "For each of ten metals of 3d elements in our tests, it gave too high an ordering temperature, by a factor of up to two, and for SrFeO₃ by four."}, "notes": ["These values belong to the calculated collinear order, which may well not be the real one, and another order would have others.", "The spins are turned slightly, with all the electrons free to relax, and the energy is mapped on E = −Σ J e·e over pairs of unit vectors, so a positive J favours parallel spins.", "The response is on a k-mesh of 108 points, with 212 empty bands and a smearing of 0.05 eV.", "The response leaves out the U with which the crystal was relaxed.", "The model leaves out anisotropy, which can hold a collinear order against a small gain.", "The Curie–Weiss temperature is much rougher than an ordering temperature, and can have the wrong sign where couplings compete.", "A coupling's neighbours are the number of such pairs that an atom of its first site has, on average.", "The remaining notes are on the crystal's structure and ground state.", "r²SCAN+U can choose the wrong magnetic order, or give one to a crystal that really has none."], "caution": "Some of these results are doubtful; see the notes after them.", "structure": {"cell": {"a": 7.562}, "sites": [["Sr", "8c", 0.25, 0.25, 0.25], ["Fe", "4a", 0, 0, 0], ["Al", "4b", 0.5, 0.5, 0.5], ["O", "24e", 0.2474, 0, 0]], "relaxed_in": "r²SCAN+U (U = 2.5 eV on Fe)", "starting_structure": "a calculated one from the Alexandria database"}, "values": {"neel_temperature_K": null, "mean_field_temperature_K": null, "curie_weiss_temperature_K": -194, "model_keeps_the_order": false, "magnon_bandwidth_meV": null, "mean_spins_with_what_they_induce_μB": {"Fe": 2.96}, "chief_couplings": [{"pair": "Fe–Fe", "distance_Å": 5.35, "neighbours": 12, "spins": "67% opposed", "J_meV": -4.07}, {"pair": "Fe–Fe", "distance_Å": 7.56, "neighbours": 6, "spins": "parallel", "J_meV": -0.16}, {"pair": "Fe–Fe", "distance_Å": 10.69, "neighbours": 12, "spins": "parallel", "J_meV": -0.05}]}, "ground_state": {"method": "r²SCAN+U", "program": "dft", "energy_above_hull_meV_per_atom": 59, "magnetic_order": "antiferromagnetic"}, "notes_on_the_results": {"notes": ["In this calculation it is an insulator, with a gap of 0.27 eV. That is judged on a k-mesh, between whose points so narrow a gap may close.", "All of one atom's couplings add up to: Fe +11.9 meV. In such a sum each counts as positive where it favours this order. The model fades them out between 7 and 14 Å, and each sum is of the faded ones, though the chief couplings are given whole. Pairs that the crystal's symmetry relates have different couplings in this order, which no Heisenberg model on a rigid lattice would give. The couplings are therefore averaged, and then add up to: Fe +15.1 meV. In the model, parallel spins lie 33 meV per spin above this order, with the structure held.", "Cooled in UppASD, the model ends in another collinear order, 0.50 meV per spin below this order. That gain is 6.3% of the cooled state's energy. In that state the Fe–Fe pairs at 5.35 Å that are opposed in this order have a mean cosine of 0.00, and the Fe–Fe pairs at 5.35 Å that are parallel in this order have a mean cosine of −1.00. That is for the averaged couplings. With those that were calculated, a small turn lowers this order's energy markedly, so a canted state or another order may lie lower.", "In a classical Monte Carlo (UppASD) the cooled state orders at 23 K, against 62 K in mean field. Since that state isn't the collinear order that was calculated, neither of its temperatures is given as a value. Couplings from small turns may not hold so far from the calculated order, so they suggest only that turning some spins would lower it.", "In our tests this response put near neighbours' couplings up to about 4 meV too far in favour of the order that it started from. With couplings as weak as these, that can decide whether the order is stable, and raise its temperature and its magnons' energies and speeds.", "Once relaxed, the crystal with parallel spins lies only 5.1 meV per spin above this order, which is far less than in the model. So that state has another structure or other moments, which the model leaves out.", "The remaining notes are on the crystal's structure and ground state.", "The crystal comes out as a metal with its U, which suits insulators: a U favours moments, and an order of charges or orbitals that would open a gap can be missed."]}, "run_times": {"this_property": ["r²SCAN single point (20 atoms, 64 k-points, spin-polarised, light settings): 51 s on 4 vCPUs (Intel Xeon).", "r²SCAN single point with exchange couplings (20 atoms, 108 k-points, spin-polarised): 69 s on 16 vCPUs (AMD EPYC).", "UppASD, classical Heisenberg Monte Carlo temperature scan with the model's ground state (2 spins and 86 couplings per cell, supercells of some thousands of spins): 29 s on 16 vCPUs (Intel Xeon).", "Together these used 30 vCPU-minutes."]}}